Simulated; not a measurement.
{"formula": "Y6PdAl", "space_group": "I4/mmm", "property": "magnetic ground state among collinear orders", "method": {"name": "r²SCAN", "program": "dft", "known_error": "On metals with no moment on V to Ni or in an f shell in our tests, it told rightly whether a magnet has a net moment or is an antiferromagnet in 4 of 7, gave moments to 7 of 18 that have no magnetic order, and made weak magnets' moments several times too large. Its competing phases and elements may have used any of our builds. Put on one zero, their energies agreed within 0.13 meV per atom in nine of ten, but about one magnetic run in fifty ended in another state."}, "notes": ["The moments are spins alone, and a site's is that within a sphere whose radius is about 0.4 of its atom's shortest bond.", "A label such as Y1 counts that element's sites, in the structure's order.", "r²SCAN can give a metal moments that are too large, or that the real one lacks, and can choose the wrong order."], "caution": "Some of these results are doubtful; see the notes after them.", "structure": {"cell": {"a": 5.045, "c": 17.828}, "sites": [["Y", "4e", 0, 0, 0.2561], ["Y", "8g", 0, 0.5, 0.1001], ["Pd", "2a", 0, 0, 0], ["Al", "2b", 0, 0, 0.5]], "relaxed_in": "r²SCAN", "starting_structure": "a calculated one from the Alexandria database"}, "values": {"magnetic_order": "antiferromagnetic", "kind_of_order_is_decided_in_this_method": true, "net_moment_μB_per_formula_unit": 0.0, "site_moments_μB": {"Y1": [0.39, -0.39]}, "list_of_orders": [{"order": "the ground state's order (spins opposed in half of the Y1–Y1 pairs at 3.60 Å and all at 5.09 Å)", "energy_meV_per_magnetic_atom": -30}, {"order": "parallel spins (0.2 to 0.6 μB on Y)", "energy_meV_per_magnetic_atom": 0}, {"order": "spins opposed in none of the Y2–Y2 pairs at 3.51 Å, half of the Y1–Y1 pairs at 3.60 Å, half of the Y1–Y2 pairs at 3.62 Å and half of the Y1–Y1 pairs at 5.09 Å", "energy_meV_per_magnetic_atom": 1.2}, {"order": "spins opposed in all of the Y2–Y2 pairs at 3.51 Å, none of the Y1–Y1 pairs at 3.60 Å, none of the Y1–Y2 pairs at 3.62 Å, none of the Y1–Y1 pairs at 5.09 Å and none of the Y2–Y2 pairs at 5.28 Å (0.2 to 0.6 μB on Y)", "energy_meV_per_magnetic_atom": 16.1}]}, "ground_state": {"method": "r²SCAN", "program": "dft", "energy_above_hull_meV_per_atom": 98}, "notes_on_the_results": {"notes": ["By their coarse meshes of k-points, the list's energies can be several meV off.", "Spins are opposed in half of the Y1–Y1 pairs at 3.57 Å and in all at 5.05 Å.", "This is the lowest state found from nine collinear starts. The list's distances and energies, per magnetic atom, are from rougher runs with fewer k-points, on the structure relaxed from parallel spins. With the two compared states relaxed and with the full k-points, this state lies 40 meV per magnetic atom below parallel spins. The list leaves out further states, from +2.3 up. The atoms that count as magnetic here are 1/3 of the Y.", "In its magnetic order, a distortion strains the crystal by up to 0.6%, which is averaged out in the structure that is given."]}}